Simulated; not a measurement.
{"material": "amorphous Si₈₈B₆Ca₆ oxynitride with 68% N", "nominal_atomic_percent": {"B": 2.47, "Ca": 2.47, "N": 39.96, "O": 18.81, "Si": 36.28}, "how_its_cells_were_made": "The learned potential PET-MAD-S 1.6 cooled 6 melts of about 102 atoms (starting temperature 4000 to 4300 K) at 110 to 120 K/ps, with its pressure corrected to DFT's, to 45% of their starting temperature, and then to 300 K in a few ps. VASP, in r²SCAN+rVV10 without spin, then relaxed each glass's atoms and volume at 0 K. Springs kept the hot anions from pairing. So fast a quench leaves more disorder than a real glass has, and the composition may really crystallise or unmix.", "cell": "Number 1 of 6. One cell's values scatter about the glass's.", "atoms_in_the_cell": {"B": 3, "Ca": 2, "N": 41, "O": 19, "Si": 37}, "structure": {"method": "A learned potential's quench, last relaxed in r²SCAN+rVV10 by our DFT code.", "cubic_cell_side_angstrom": 10.647, "positions_angstrom": {"B": [[4.53, 9.25, 5.46], [2.83, 4.84, 7.32], [7.01, 5.32, 7.79]], "Ca": [[2.26, 7.3, 5.09], [2.45, 6.99, 8.95]], "N": [[8.02, 7.01, 5.25], [10.42, 2.31, 8.52], [8.12, 0.17, 2.59], [4.6, 4.34, 4.74], [6.07, 10.01, 9.02], [4.32, 10.34, 6.65], [2.2, 0.73, 7.72], [8.9, 3.23, 2.66], [3.27, 2.1, 5.53], [1.89, 8.67, 6.86], [9.77, 9.33, 0.82], [0.3, 8.14, 8.99], [1.78, 3.81, 7.15], [8.48, 5.55, 7.81], [0.52, 4.09, 1.51], [5.36, 4.92, 2.01], [9.03, 10.52, 9.23], [8.95, 4.05, 10.35], [7.0, 4.44, 4.26], [6.43, 2.83, 6.55], [3.84, 9.06, 4.31], [1.96, 3.59, 4.12], [9.38, 1.6, 0.54], [4.6, 2.01, 8.26], [6.22, 5.67, 6.62], [1.12, 6.15, 3.41], [3.76, 0.71, 10.55], [9.01, 6.79, 10.37], [7.43, 2.0, 9.06], [9.04, 5.73, 2.25], [4.17, 6.15, 10.31], [6.31, 4.5, 8.79], [4.76, 3.32, 10.6], [6.59, 2.01, 1.83], [10.32, 10.28, 6.98], [2.13, 3.04, 9.88], [10.23, 7.46, 6.21], [9.93, 8.29, 3.32], [7.25, 0.12, 6.97], [5.65, 8.48, 6.14], [3.54, 9.05, 9.03]], "O": [[0.53, 1.88, 5.94], [8.58, 9.54, 5.06], [0.3, 5.05, 9.01], [2.81, 4.3, 1.79], [8.65, 1.47, 5.51], [4.45, 7.7, 1.9], [1.02, 0.11, 10.52], [7.73, 8.16, 1.97], [5.38, 10.13, 2.36], [0.57, 7.24, 1.0], [2.0, 1.75, 1.59], [4.34, 2.48, 2.8], [2.8, 6.03, 6.77], [6.21, 0.97, 4.46], [6.56, 6.52, 0.56], [9.49, 4.85, 5.13], [3.73, 4.57, 8.33], [5.57, 6.73, 4.15], [2.8, 9.77, 1.83]], "Si": [[1.55, 4.66, 2.84], [5.28, 3.2, 1.61], [8.88, 9.29, 2.25], [9.03, 2.42, 9.68], [6.43, 0.6, 2.84], [8.01, 6.79, 1.13], [10.27, 7.97, 10.48], [8.91, 10.63, 6.17], [5.01, 6.4, 1.06], [2.32, 0.34, 0.85], [9.53, 4.19, 1.35], [4.1, 9.13, 2.66], [7.03, 1.47, 5.76], [0.98, 3.56, 8.66], [1.7, 2.94, 5.67], [9.33, 5.43, 9.36], [4.77, 4.81, 9.57], [9.27, 8.1, 4.88], [9.11, 6.08, 6.24], [4.53, 10.12, 9.73], [0.0, 6.92, 2.5], [3.63, 3.06, 4.16], [8.59, 4.55, 3.74], [6.37, 7.03, 5.55], [8.34, 1.78, 1.9], [3.65, 1.33, 6.95], [5.59, 5.19, 3.61], [1.86, 3.24, 0.92], [0.3, 8.6, 7.38], [2.81, 9.73, 7.67], [0.52, 1.09, 7.39], [6.03, 4.23, 5.69], [7.55, 0.32, 8.81], [6.18, 2.85, 8.3], [5.84, 9.72, 7.29], [3.72, 2.26, 9.75], [10.0, 0.08, 10.57]]}}, "density": {"method": "The volume that VASP's r²SCAN+rVV10 gave after the learned potential's quench.", "known_error": "It was 4% from the measured density (root mean square) in 45 oxide glasses and dense films.", "g_per_cm3": 2.79}, "thermal_conductivity": {"method": "Calculated by the harmonic theory of Allen and Feldman, in r²SCAN+rVV10 without spin, by our plane-wave PAW DFT code. That relaxed the cell's atoms again at its volume, to 0.003 eV/Å, and found its force constants by perturbation theory, at 500 eV and Γ. They were interpolated to 4×4×4 wavevectors, with the long-ranged forces of the Born charges. A mode's diffusivity sums its couplings to the others by the heat flux, and we gave that sum's delta function a Gaussian's standard deviation of 1.7 meV, which is four spacings of the lower half of the modes. The modes have Bose–Einstein statistics, and the structure is frozen at every temperature. Anharmonicity, the long free paths of sound waves, any electrons' heat and a film's interfaces are left out.", "known_error": "It usually reads low, and it failed its check on films. For about 55 bulk oxide glasses at room temperature, it gave a median 0.8 of the measured value, and 0.65 to 1.1 for eight in ten. About a quarter of those were measured as diffusivities, which we multiplied by our own heat capacities. For 19 oxide and nitride films the median was 0.8 too, but that range was 0.5 to 1.6, and it predicted the changes between one laboratory's films no better than assuming none. In–Zn and In–Ga–Zn oxides read 0.45 to 0.75, and no oxide of Hf or Zr could be checked. Other temperatures are nearly unchecked, and the cold values can be much lower still, as Si₃N₄'s was at 100 K.", "at_300_k_w_per_m_k": 1.13, "along_x_y_and_z_at_300_k_w_per_m_k": [1.04, 1.16, 1.2], "by_temperature_w_per_m_k": {"100 K": 0.438, "150 K": 0.69, "200 K": 0.882, "250 K": 1.03, "300 K": 1.13, "400 K": 1.28, "500 K": 1.37, "600 K": 1.43}}, "dielectric_response": {"method": "Perturbation theory in r²SCAN+rVV10 by our DFT code, on a shifted 2×2×2 mesh, with the ions' part from the harmonic modes at Γ. One soft mode can dominate that part in a cell.", "known_error": "These weren't themselves checked against measurements. In 356 oxide cells both constants were a median 2% above those of a method in VASP, whose static constant erred by about 25% against measured oxides. That one was 1.6 to 1.8 times too high for five of nine films with much La or Zr, and only 0.4 to 0.6 of the four highest measured constants, those of Nb₂O₅, SrTa₂O₆, LaLuO₃ and a bismuth borate.", "electronic_dielectric_constant": 3.44, "static_dielectric_constant": 7.18, "mean_born_charges_e": {"B": 2.09, "Ca": 2.46, "N": -2.29, "O": -1.9, "Si": 3.21}}, "run_times": ["r²SCAN+rVV10 relaxation, perturbation theory with a field and Allen–Feldman sums in our DFT code (102 atoms): 441 s on 16 vCPUs (AMD EPYC)."]}